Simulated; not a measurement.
{"formula": "C2H2N8O3Pb", "space_group": "C2/c", "property": "refractive index and optical absorption", "method": {"name": "r²SCAN+rVV10 by independent particles, moved to HSE06's gap, without excitons, local fields, phonons or spin–orbit coupling", "program": "dft", "known_error": "In our tests on 54 crystals with direct gaps over 1.2 eV, it missed the refractive index measured below the gap by 3% on average, while Abbe numbers were about a quarter too high, and absorption near the edge was often only half the measured."}, "notes": ["Local fields, which are strong in a molecule or a molecular ion, would lower the index most along its bonds, and can halve the birefringence, though they hardly changed a carbonate's. If p, d or f levels of Pb form a band edge, spin–orbit coupling mixes them, which can brighten a weak or forbidden transition, though not one that parity forbids, and can shrink the spread between polarisations.", "Coordinates of k are in the reciprocal axes of the conventional cell.", "The remaining notes are on the crystal's structure and ground state.", "The gap in r²SCAN+rVV10 is typically 20 to 30% too narrow, by our tests."], "caution": "Some of these results are doubtful; see the notes after them.", "structure": {"cell": {"a": 14.314, "b": 6.464, "c": 8.454, "beta": 121.34}, "sites": [["Pb", "4e", 0, 0.1003, 0.25], ["C", "8f", 0.2421, 0.2382, 0.91], ["O", "4e", 0, 0.481, 0.25], ["O", "8f", 0.0744, 0.2109, 0.0239], ["N", "8f", 0.1483, 0.1992, 0.753], ["N", "8f", 0.1708, 0.2026, 0.6185], ["N", "8f", 0.1789, 0.2428, 0.1317], ["N", "8f", 0.2252, 0.2623, 0.3148], ["H", "8f", 0.0179, 0.4258, 0.853]], "relaxed_in": "r²SCAN+rVV10", "starting_structure": "a measured one from the Crystallography Open Database"}, "values": {"refractive_index_at_long_wavelengths": 1.97, "electronic_permittivity": 3.88, "refractive_index_at_589_nm": 2.03, "refractive_index_at_589_nm_by_polarisation": {"along b": 1.71, "nearly perpendicular to the ab plane": 2.15, "at 4° from a": 2.19}, "birefringence_at_long_wavelengths": 0.423, "birefringence_at_589_nm": 0.478, "abbe_number": 22, "onset_of_direct_absorption_at_1_per_μm_eV": 4.26, "onset_above_band_gap_eV": 0.03, "onset_of_direct_absorption_at_10_per_μm_eV": 4.34, "direct_absorption_at_589_nm_per_μm": 0, "efficiency_of_an_ideal_solar_cell_0.5_μm_thick_by_direct_absorption_percent": 0.0}, "ground_state": {"method": "r²SCAN+rVV10", "program": "dft", "energy_above_hull_meV_per_atom": 492, "magnetic_order": "none"}, "notes_on_the_results": {"notes": ["Every transition is moved up by 0.91 eV, which makes the least direct gap 4.26 eV, as in HSE06. The band gap in HSE06 is 4.22 eV, and without phonons nothing is absorbed between the two.", "The transition across r²SCAN+rVV10's least direct gap, at a point near k = (0, 0.39, 0), is weak: its Kane energy 2|p|²/m is 0.70 eV, as a mean over polarisations. The first transition at that point whose mean Kane energy is 1 eV or more lies 0.71 eV higher. But absorption is strong just above that gap, so the transition across the least direct gap doesn't describe the edge.", "Some polarisation reaches 1 per μm at 4.26 eV, and at 4.49 eV all of them do, a spread of 0.24 eV. The first polarisation lies at 7° from a and the last at 43° from c, 86° apart.", "Up to 11 eV, the mean ε₂, smoothed, has 5 peaks, of which the lowest in energy and the most prominent are 3.3 at 4.6 eV, 3.8 at 6.0 eV, 4.2 at 6.8 eV and 3.5 at 8.3 eV.", "Spin–orbit coupling, which is left out, narrows the least direct gap by 0.08 eV, and may move the onsets by as much.", "The onsets share the error of HSE06's gap. In our tests on crystals other than halides to which it gave 4 to 6 eV, HSE06 missed 14 measured band gaps by 0.4 eV on average, nearly always too narrow, and 28 edges of absorption by as much, either way."]}, "run_times": {"this_property": ["HSE06 single point with band energies (32 atoms, 3×3×3 k-mesh, bands at 7 k-points): 43 s on 16 vCPUs (AMD EPYC).", "r²SCAN+rVV10 single point with independent-particle optics, 2 runs (32 atoms, 60 k-points): 17 s (1 k-point for the optics, 46 empty bands) and 2.7 min (80 empty bands) on 16 vCPUs (AMD EPYC).", "Together these used 60 vCPU-minutes."]}}